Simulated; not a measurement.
{"formula": "Se", "space_group": "P3_121", "property": "infrared spectrum", "method": {"name": "r²SCAN+rVV10, from the harmonic vibrations at Γ and the Born charges, with the response to a field in r²SCAN", "program": "dft", "known_error": "In our tests of r²SCAN on 200 measured infrared and Raman lines of 41 crystals, half of the frequencies were within 1.6% and nine in ten within 7%, soft ones worst, but no intensity was compared with a measurement."}, "caution": "The crystal's structure or ground state is in some doubt; see the notes after the results.", "structure": {"cell": {"a": 4.299, "c": 5.036}, "sites": [["Se", "3a", 0.2282, 0, "1/3"]], "relaxed_in": "r²SCAN+rVV10", "starting_structure": "a measured one from the Crystallography Open Database"}, "values": {"infrared_active_lines": 3, "strongest_line_cm-1": 144, "its_intensity_km_per_mol": 21.5, "total_intensity_km_per_mol": 30.6, "highest_polar_longitudinal_frequency_cm-1": 222, "lines": [{"frequency_cm-1": 109, "symmetry": "A2 (∥ c)", "relative_intensity": 42, "raman_active": false}, {"frequency_cm-1": 144, "symmetry": "E (⊥ c)", "relative_intensity": 100, "raman_active": true}, {"frequency_cm-1": 222, "symmetry": "E (⊥ c)", "relative_intensity": 0, "raman_active": true, "motion": "stretches Se–Se"}, {"frequency_cm-1": 231, "symmetry": "A1", "relative_intensity": null, "raman_active": true, "motion": "stretches Se–Se"}]}, "ground_state": {"method": "r²SCAN+rVV10", "program": "dft", "energy_above_hull_meV_per_atom": 0, "magnetic_order": "none"}, "notes_on_the_results": {"notes": ["By symmetry, the optical modes are A1, seen in Raman spectra alone; A2, seen in infrared spectra alone; and 2E, seen in both Raman and infrared spectra.", "The lines are at their harmonic, transverse frequencies. Stability away from Γ wasn't calculated. Intensities are areas, averaged over directions and for a mole of the formula as it's written. A relative one has the largest as 100, and is null where symmetry forbids the line. Brackets give the direction of the field that is absorbed. A line with no motion named may still stretch bonds.", "The remaining notes are on the crystal's structure and ground state.", "At its size, the gap in r²SCAN+rVV10 is typically 20 to 40% too narrow, by our tests, and can be under half the real one."]}, "run_times": {"this_property": ["r²SCAN+rVV10 finite-difference Γ-point phonons with their ground state (3 atoms, 288 k-points): 37 s on 16 vCPUs (Intel Xeon).", "r²SCAN DFPT permittivity and Born charges with their ground state (3 atoms, 288 k-points, 1,120-point k-mesh for the field's response in a reduced basis): 3.6 min on 4 vCPUs (Intel Xeon).", "Together these used 24 vCPU-minutes."]}}